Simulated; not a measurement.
{"material": "amorphous Be₀.₇Hf₀.₃O₁.₃ on GaN", "family": "amorphous insulators on GaN and silicon carbide", "design": {"channel": "GaN", "host": "Be", "guest": "Hf", "share": 0.3, "nitrogen": 0}, "what": "one periodic stack of amorphous Be₀.₇Hf₀.₃O₁.₃ and GaN(0001), with two interfaces", "formula": "Be40Ga120Hf17H18N120O83", "method": "Quenched from the melt with the learned potential PET-MAD, and partly relaxed in r²SCAN with the channel's inner planes held. The barriers use this stack's line-up, HSE06 edges for the channel, and dielectric-dependent PBE0 edges for the vibrating glass. The channel is two mirrored halves, whose backs are capped with hydrogen and face each other across a gap.", "check_against_measurements": {"summary": "Barriers for holes were compared with 18 photoemission values from three groups, mostly of simple oxides on GaN. A change of insulator within one group's values was 0.63 eV off, against 1.03 eV for predicting no change, but among the metal oxides alone it was hardly better than predicting no change. Barriers for electrons failed the same check (1.6 eV off, no better than no change), and oxynitrides, the interface's own dipole and the other properties are unchecked.", "properties": {"barrier for holes": {"bar": "missed, with an error in a change of 0.63 eV, where 0.5 was allowed and predicting no change gives 1.03", "least_change_taken_as_resolved": "0.65 eV"}}, "failed": {"barrier for electrons": "an error in a change of 1.63 eV, against a bar of 0.50 and 1.60 for predicting no change"}}, "known_limit": "Against 12 measured cases on GaN and SiC, ten of this method's conduction edges were within about 0.8 eV, as often high as low. MgO's was about 3 eV too low, and that of an oxide of Al and Ti 1.5 eV too high. So a change in the barrier for electrons between insulators was no better than predicting none.", "caveats": ["By our own rule, a cell is partly crystallised if its cations' strongest Bragg peak is over half a perfect crystal's. Glassy ones have 0.15 to 0.4 of it, and some lie between.", "The hybrid's gaps of these glasses can miss those of real films by about 2 eV either way. Silica's is 9.9 eV against a measured 8.9 (Afanas'ev and Stesmans, 2000), and MgO's barriers on GaN are 2.3 eV for holes and 0.1 for electrons, against a measured 1.2 and 2.8 (Supardan and colleagues, 2019)."], "quench_ps": 14.1, "partly_crystallised": false, "strongest_bragg_peak_of_the_cations": 0.141, "barriers_ev": {"electrons": 2.426, "holes": 1.532}, "r2scan_gap_at_one_k_point_ev": 2.378, "largest_force_left_ev_angstrom": 0.116, "structure_from_learned_potential": {"lattice_angstrom": [[9.567, 5.524, 0.0], [-9.567, 5.524, 0.0], [0.0, 0.0, 43.894]], "sites_fractional": [["Ga", 0.9965, 0.4935, 0.6412], ["Ga", 0.1656, 0.8323, 0.6387], ["Ga", 0.9922, 0.9985, 0.6386], ["Ga", 0.1682, 0.3356, 0.6372], ["Ga", 0.3296, 0.665, 0.6366], ["Ga", 0.3225, 0.1613, 0.6419], ["Ga", 0.5134, 0.5073, 0.6431], ["Ga", 0.6635, 0.8297, 0.6364], ["Ga", 0.4962, 0.994, 0.6393], ["Ga", 0.6607, 0.3254, 0.639], ["Ga", 0.837, 0.6694, 0.6391], ["Ga", 0.8282, 0.1608, 0.639], ["N", 0.1569, 0.6612, 0.6243], ["N", 0.3325, 0.0007, 0.6254], ["N", 0.1625, 0.1645, 0.6246], ["N", 0.3414, 0.5012, 0.6256], ["N", 0.4973, 0.8318, 0.6232], ["N", 0.4939, 0.33, 0.628], ["N", 0.6707, 0.6657, 0.6235], ["N", 0.8295, 0.9983, 0.6229], ["N", 0.662, 0.1624, 0.6242], ["N", 0.8292, 0.4953, 0.6262], ["N", 0.0009, 0.8365, 0.6244], ["N", 0.9962, 0.3293, 0.6247], ["Ga", 0.1644, 0.6657, 0.5799], ["Ga", 0.3335, 0.0006, 0.5805], ["Ga", 0.1663, 0.1658, 0.5801], ["Ga", 0.3357, 0.5004, 0.5805], ["Ga", 0.5001, 0.8339, 0.5793], ["Ga", 0.4987, 0.3331, 0.5814], ["Ga", 0.667, 0.6659, 0.5797], ["Ga", 0.8332, 0.0002, 0.5793], ["Ga", 0.6661, 0.1658, 0.58], ["Ga", 0.8333, 0.4994, 0.5808], ["Ga", 0.9999, 0.8339, 0.58], ["Ga", 0.999, 0.3328, 0.5802], ["N", 0.0, 0.5, 0.5655], ["N", 0.1667, 0.8333, 0.5655], ["N", 0.0, 0.0, 0.5655], ["N", 0.1667, 0.3333, 0.5655], ["N", 0.3333, 0.6667, 0.5655], ["N", 0.3333, 0.1667, 0.5655], ["N", 0.5, 0.5, 0.5655], ["N", 0.6667, 0.8333, 0.5655], ["N", 0.5, 0.0, 0.5655], ["N", 0.6667, 0.3333, 0.5655], ["N", 0.8333, 0.6667, 0.5655], ["N", 0.8333, 0.1667, 0.5655], ["Ga", 0.0, 0.5, 0.5209], ["Ga", 0.1667, 0.8333, 0.5209], ["Ga", 0.0, 0.0, 0.5209], ["Ga", 0.1667, 0.3333, 0.5209], ["Ga", 0.3333, 0.6667, 0.5209], ["Ga", 0.3333, 0.1667, 0.5209], ["Ga", 0.5, 0.5, 0.5209], ["Ga", 0.6667, 0.8333, 0.5209], ["Ga", 0.5, 0.0, 0.5209], ["Ga", 0.6667, 0.3333, 0.5209], ["Ga", 0.8333, 0.6667, 0.5209], ["Ga", 0.8333, 0.1667, 0.5209], ["N", 0.1667, 0.6667, 0.5063], ["N", 0.3333, 1.0, 0.5063], ["N", 0.1667, 0.1667, 0.5063], ["N", 0.3333, 0.5, 0.5063], ["N", 0.5, 0.8333, 0.5063], ["N", 0.5, 0.3333, 0.5063], ["N", 0.6667, 0.6667, 0.5063], ["N", 0.8333, 1.0, 0.5063], ["N", 0.6667, 0.1667, 0.5063], ["N", 0.8333, 0.5, 0.5063], ["N", 0.0, 0.8333, 0.5063], ["N", 1.0, 0.3333, 0.5063], ["Ga", 0.1667, 0.6667, 0.4617], ["Ga", 0.3333, 1.0, 0.4617], ["Ga", 0.1667, 0.1667, 0.4617], ["Ga", 0.3333, 0.5, 0.4617], ["Ga", 0.5, 0.8333, 0.4617], ["Ga", 0.5, 0.3333, 0.4617], ["Ga", 0.6667, 0.6667, 0.4617], ["Ga", 0.8333, 1.0, 0.4617], ["Ga", 0.6667, 0.1667, 0.4617], ["Ga", 0.8333, 0.5, 0.4617], ["Ga", 0.0, 0.8333, 0.4617], ["Ga", 1.0, 0.3333, 0.4617], ["N", 0.0, 0.5, 0.4471], ["N", 0.1667, 0.8333, 0.4471], ["N", 0.0, 0.0, 0.4471], ["N", 0.1667, 0.3333, 0.4471], ["N", 0.3333, 0.6667, 0.4471], ["N", 0.3333, 0.1667, 0.4471], ["N", 0.5, 0.5, 0.4471], ["N", 0.6667, 0.8333, 0.4471], ["N", 0.5, 0.0, 0.4471], ["N", 0.6667, 0.3333, 0.4471], ["N", 0.8333, 0.6667, 0.4471], ["N", 0.8333, 0.1667, 0.4471], ["Ga", 0.0, 0.5, 0.4025], ["Ga", 0.1667, 0.8333, 0.4025], ["Ga", 0.0, 0.0, 0.4025], ["Ga", 0.1667, 0.3333, 0.4025], ["Ga", 0.3333, 0.6667, 0.4025], ["Ga", 0.3333, 0.1667, 0.4025], ["Ga", 0.5, 0.5, 0.4025], ["Ga", 0.6667, 0.8333, 0.4025], ["Ga", 0.5, 0.0, 0.4025], ["Ga", 0.6667, 0.3333, 0.4025], ["Ga", 0.8333, 0.6667, 0.4025], ["Ga", 0.8333, 0.1667, 0.4025], ["N", 0.1667, 0.6667, 0.388], ["N", 0.3333, 1.0, 0.388], ["N", 0.1667, 0.1667, 0.388], ["N", 0.3333, 0.5, 0.388], ["N", 0.5, 0.8333, 0.388], ["N", 0.5, 0.3333, 0.388], ["N", 0.6667, 0.6667, 0.388], ["N", 0.8333, 1.0, 0.388], ["N", 0.6667, 0.1667, 0.388], ["N", 0.8333, 0.5, 0.388], ["N", 0.0, 0.8333, 0.388], ["N", 1.0, 0.3333, 0.388], ["H", 0.3333, 1.0, 0.3647], ["H", 0.1667, 0.1667, 0.3647], ["H", 0.3333, 0.5, 0.3647], ["H", 0.5, 0.8333, 0.3647], ["H", 0.6667, 0.6667, 0.3647], ["H", 0.6667, 0.1667, 0.3647], ["H", 0.8333, 0.5, 0.3647], ["H", 0.0, 0.8333, 0.3647], ["H", 1.0, 0.3333, 0.3647], ["Ga", 0.0081, 0.503, 0.9975], ["Ga", 0.1689, 0.8311, 0.9976], ["Ga", 0.9965, 0.9978, 0.0017], ["Ga", 0.1688, 0.3299, 0.9993], ["Ga", 0.3335, 0.6607, 0.999], ["Ga", 0.3349, 0.1652, 0.0025], ["Ga", 0.4978, 0.502, 0.005], ["Ga", 0.6719, 0.8366, 0.0006], ["Ga", 0.5015, 0.9961, 0.0015], ["Ga", 0.6637, 0.3379, 0.9996], ["Ga", 0.8275, 0.6626, 0.9991], ["Ga", 0.8355, 0.1683, 1.0], ["N", 0.1694, 0.6677, 0.0141], ["N", 0.3334, 0.996, 0.0146], ["N", 0.1659, 0.1624, 0.0152], ["N", 0.3279, 0.4965, 0.0162], ["N", 0.4999, 0.8286, 0.0144], ["N", 0.4981, 0.3326, 0.0165], ["N", 0.6696, 0.6706, 0.016], ["N", 0.8351, 0.0031, 0.0163], ["N", 0.6673, 0.1701, 0.0136], ["N", 0.8368, 0.4991, 0.0128], ["N", 0.9997, 0.8296, 0.0127], ["N", 0.0037, 0.3355, 0.0134], ["Ga", 0.167, 0.6667, 0.0584], ["Ga", 0.3327, 0.9984, 0.0592], ["Ga", 0.1664, 0.1667, 0.0595], ["Ga", 0.3316, 0.4997, 0.0599], ["Ga", 0.4997, 0.8318, 0.059], ["Ga", 0.5001, 0.3329, 0.0602], ["Ga", 0.6682, 0.6683, 0.0599], ["Ga", 0.8335, 0.0005, 0.0598], ["Ga", 0.6673, 0.1676, 0.0588], ["Ga", 0.8345, 0.5, 0.0582], ["Ga", 0.0003, 0.8325, 0.0583], ["Ga", 0.001, 0.3343, 0.0584], ["N", 0.0, 0.5, 0.0738], ["N", 0.1667, 0.8333, 0.0738], ["N", 0.0, 0.0, 0.0738], ["N", 0.1667, 0.3333, 0.0738], ["N", 0.3333, 0.6667, 0.0738], ["N", 0.3333, 0.1667, 0.0738], ["N", 0.5, 0.5, 0.0738], ["N", 0.6667, 0.8333, 0.0738], ["N", 0.5, 0.0, 0.0738], ["N", 0.6667, 0.3333, 0.0738], ["N", 0.8333, 0.6667, 0.0738], ["N", 0.8333, 0.1667, 0.0738], ["Ga", 0.0, 0.5, 0.1183], ["Ga", 0.1667, 0.8333, 0.1183], ["Ga", 0.0, 0.0, 0.1183], ["Ga", 0.1667, 0.3333, 0.1183], ["Ga", 0.3333, 0.6667, 0.1183], ["Ga", 0.3333, 0.1667, 0.1183], ["Ga", 0.5, 0.5, 0.1183], ["Ga", 0.6667, 0.8333, 0.1183], ["Ga", 0.5, 0.0, 0.1183], ["Ga", 0.6667, 0.3333, 0.1183], ["Ga", 0.8333, 0.6667, 0.1183], ["Ga", 0.8333, 0.1667, 0.1183], ["N", 0.1667, 0.6667, 0.1329], ["N", 0.3333, 1.0, 0.1329], ["N", 0.1667, 0.1667, 0.1329], ["N", 0.3333, 0.5, 0.1329], ["N", 0.5, 0.8333, 0.1329], ["N", 0.5, 0.3333, 0.1329], ["N", 0.6667, 0.6667, 0.1329], ["N", 0.8333, 1.0, 0.1329], ["N", 0.6667, 0.1667, 0.1329], ["N", 0.8333, 0.5, 0.1329], ["N", 0.0, 0.8333, 0.1329], ["N", 1.0, 0.3333, 0.1329], ["Ga", 0.1667, 0.6667, 0.1775], ["Ga", 0.3333, 1.0, 0.1775], ["Ga", 0.1667, 0.1667, 0.1775], ["Ga", 0.3333, 0.5, 0.1775], ["Ga", 0.5, 0.8333, 0.1775], ["Ga", 0.5, 0.3333, 0.1775], ["Ga", 0.6667, 0.6667, 0.1775], ["Ga", 0.8333, 1.0, 0.1775], ["Ga", 0.6667, 0.1667, 0.1775], ["Ga", 0.8333, 0.5, 0.1775], ["Ga", 0.0, 0.8333, 0.1775], ["Ga", 1.0, 0.3333, 0.1775], ["N", 0.0, 0.5, 0.1921], ["N", 0.1667, 0.8333, 0.1921], ["N", 0.0, 0.0, 0.1921], ["N", 0.1667, 0.3333, 0.1921], ["N", 0.3333, 0.6667, 0.1921], ["N", 0.3333, 0.1667, 0.1921], ["N", 0.5, 0.5, 0.1921], ["N", 0.6667, 0.8333, 0.1921], ["N", 0.5, 0.0, 0.1921], ["N", 0.6667, 0.3333, 0.1921], ["N", 0.8333, 0.6667, 0.1921], ["N", 0.8333, 0.1667, 0.1921], ["Ga", 0.0, 0.5, 0.2367], ["Ga", 0.1667, 0.8333, 0.2367], ["Ga", 0.0, 0.0, 0.2367], ["Ga", 0.1667, 0.3333, 0.2367], ["Ga", 0.3333, 0.6667, 0.2367], ["Ga", 0.3333, 0.1667, 0.2367], ["Ga", 0.5, 0.5, 0.2367], ["Ga", 0.6667, 0.8333, 0.2367], ["Ga", 0.5, 0.0, 0.2367], ["Ga", 0.6667, 0.3333, 0.2367], ["Ga", 0.8333, 0.6667, 0.2367], ["Ga", 0.8333, 0.1667, 0.2367], ["N", 0.1667, 0.6667, 0.2513], ["N", 0.3333, 1.0, 0.2513], ["N", 0.1667, 0.1667, 0.2513], ["N", 0.3333, 0.5, 0.2513], ["N", 0.5, 0.8333, 0.2513], ["N", 0.5, 0.3333, 0.2513], ["N", 0.6667, 0.6667, 0.2513], ["N", 0.8333, 1.0, 0.2513], ["N", 0.6667, 0.1667, 0.2513], ["N", 0.8333, 0.5, 0.2513], ["N", 0.0, 0.8333, 0.2513], ["N", 1.0, 0.3333, 0.2513], ["H", 0.3333, 1.0, 0.2745], ["H", 0.1667, 0.1667, 0.2745], ["H", 0.3333, 0.5, 0.2745], ["H", 0.5, 0.8333, 0.2745], ["H", 0.6667, 0.6667, 0.2745], ["H", 0.6667, 0.1667, 0.2745], ["H", 0.8333, 0.5, 0.2745], ["H", 0.0, 0.8333, 0.2745], ["H", 1.0, 0.3333, 0.2745], ["O", 0.8564, 0.0552, 0.9088], ["Be", 0.8257, 0.5054, 0.7523], ["Hf", 0.5196, 0.5509, 0.8231], ["Hf", 0.6449, 0.8257, 0.7556], ["O", 0.4869, 0.3284, 0.8082], ["O", 0.1649, 0.3391, 0.6789], ["Be", 0.7433, 0.6814, 0.7851], ["Be", 0.1553, 0.8366, 0.7456], ["O", 0.3659, 0.8333, 0.8121], ["O", 0.531, 0.8188, 0.9155], ["O", 0.7251, 0.6042, 0.8153], ["O", 0.0033, 0.7058, 0.8815], ["O", 0.877, 0.6837, 0.6806], ["O", 0.5874, 0.5528, 0.6831], ["O", 0.843, 0.2994, 0.8477], ["Hf", 0.9281, 0.7236, 0.9233], ["Be", 0.3557, 0.5362, 0.7267], ["O", 0.2709, 0.135, 0.6844], ["O", 0.5131, 0.9936, 0.9589], ["Be", 0.2414, 0.8872, 0.9206], ["O", 0.4775, 0.1055, 0.8435], ["Be", 0.3387, 0.7171, 0.839], ["Hf", 0.3658, 0.2946, 0.765], ["O", 0.3765, 0.0895, 0.7883], ["Be", 0.3857, 0.7405, 0.8963], ["O", 0.9701, 0.448, 0.6835], ["O", 0.7074, 0.0296, 0.8626], ["O", 0.2262, 0.1585, 0.8471], ["O", 0.202, 0.3112, 0.9584], ["O", 0.7866, 0.6377, 0.9574], ["O", 0.7312, 0.7175, 0.7259], ["O", 0.5379, 0.4833, 0.9143], ["O", 0.8587, 0.6463, 0.767], ["O", 0.5757, 0.6456, 0.7816], ["O", 0.8635, 0.505, 0.9167], ["Be", 0.8805, 0.7856, 0.7458], ["O", 0.1986, 0.4944, 0.7241], ["Be", 0.7899, 0.9671, 0.691], ["Hf", 0.2155, 0.9514, 0.8155], ["Hf", 0.5614, 0.9792, 0.8304], ["O", 0.4934, 0.997, 0.6826], ["Be", 0.8188, 0.139, 0.7206], ["Hf", 0.1702, 0.1214, 0.9359], ["Be", 0.8271, 0.4185, 0.6944], ["O", 0.9296, 0.0711, 0.8358], ["Hf", 0.9346, 0.1977, 0.8689], ["O", 0.4819, 0.6991, 0.7215], ["O", 0.2793, 0.6104, 0.7767], ["Hf", 0.6799, 0.8595, 0.8853], ["Be", 0.98, 0.6832, 0.791], ["O", 0.9374, 0.3285, 0.9068], ["Hf", 0.5122, 0.0886, 0.755], ["O", 0.9584, 0.0112, 0.6808], ["O", 0.6971, 0.891, 0.9601], ["O", 0.9336, 0.147, 0.7822], ["Be", 0.6459, 0.1277, 0.6917], ["O", 0.3701, 0.0269, 0.907], ["Hf", 0.8798, 0.2894, 0.7967], ["Be", 0.569, 0.8941, 0.9461], ["Be", 0.6171, 0.4998, 0.9465], ["Be", 0.3444, 0.2908, 0.8282], ["O", 0.1911, 0.7181, 0.7353], ["O", 0.475, 0.8795, 0.7564], ["O", 0.8583, 0.1622, 0.959], ["Be", 0.434, 0.1145, 0.8769], ["O", 0.398, 0.4327, 0.7365], ["Hf", 0.3574, 0.4744, 0.9305], ["Be", 0.075, 0.3956, 0.7018], ["Be", 0.5423, 0.4149, 0.8832], ["O", 0.9846, 0.0047, 0.9587], ["Be", 0.0169, 0.7919, 0.6961], ["Be", 0.2385, 0.5097, 0.8641], ["Be", 0.6194, 0.3377, 0.714], ["O", 0.167, 0.1687, 0.7485], ["O", 0.5143, 0.2649, 0.7398], ["O", 0.8676, 0.4078, 0.7667], ["Be", 0.2546, 0.288, 0.8705], ["O", 0.7066, 0.4899, 0.869], ["Be", 0.9615, 0.453, 0.9282], ["O", 0.0515, 0.5284, 0.9555], ["Be", 0.2013, 0.6725, 0.9441], ["Be", 0.0628, 0.054, 0.8334], ["Be", 0.8305, 0.1864, 0.9257], ["Be", 0.2428, 0.4923, 0.8027], ["Be", 0.605, 0.6953, 0.6993], ["O", 0.0274, 0.8436, 0.7291], ["O", 0.322, 0.9759, 0.7291], ["O", 0.6336, 0.1631, 0.7968], ["O", 0.6184, 0.3483, 0.9586], ["Hf", 0.1073, 0.1719, 0.7047], ["O", 0.1258, 0.8112, 0.7827], ["Hf", 0.7594, 0.3523, 0.8855], ["O", 0.4588, 0.8158, 0.8626], ["O", 0.9794, 0.2436, 0.7189], ["O", 0.6703, 0.2942, 0.6825], ["O", 0.3111, 0.6877, 0.6762], ["Hf", 0.8373, 0.6859, 0.8522], ["O", 0.3477, 0.5806, 0.8318], ["O", 0.6489, 0.7163, 0.8532], ["Be", 0.0621, 0.5573, 0.8288], ["O", 0.0699, 0.4389, 0.8098], ["O", 0.6756, 0.9383, 0.7995], ["Hf", 0.3701, 0.8109, 0.7095], ["O", 0.7733, 0.9807, 0.727], ["O", 0.6904, 0.1826, 0.9159], ["O", 0.1075, 0.0477, 0.7993], ["O", 0.1746, 0.6177, 0.8547], ["O", 0.2426, 0.7474, 0.9084], ["O", 0.1669, 0.8574, 0.6809], ["O", 0.1095, 0.9292, 0.9114], ["O", 0.326, 0.5709, 0.8952], ["O", 0.6704, 0.8274, 0.6777], ["Be", 0.8487, 0.0172, 0.9477], ["O", 0.2609, 0.2729, 0.9062], ["Hf", 0.5181, 0.1602, 0.9358], ["Be", 0.8409, 0.9957, 0.8007], ["O", 0.2227, 0.8798, 0.8581], ["O", 0.762, 0.4788, 0.719], ["Be", 0.1617, 0.7276, 0.8752], ["O", 0.9665, 0.6202, 0.823], ["O", 0.7735, 0.1085, 0.6795], ["O", 0.3029, 0.3782, 0.8008], ["O", 0.3215, 0.6403, 0.957], ["O", 0.5031, 0.5232, 0.9644], ["O", 0.814, 0.7736, 0.8981], ["Be", 0.7395, 0.609, 0.7018], ["Be", 0.0953, 0.8812, 0.8738], ["Be", 0.265, 0.0017, 0.698], ["O", 0.5399, 0.2646, 0.892], ["O", 0.3285, 0.1361, 0.9598], ["O", 0.8316, 0.8538, 0.7769], ["Be", 0.1907, 0.5874, 0.7479], ["O", 0.1405, 0.3388, 0.8644], ["O", 0.4205, 0.3973, 0.8581], ["Be", 0.5109, 0.1969, 0.8121], ["Be", 0.3598, 0.7689, 0.7805], ["Be", 0.0614, 0.1196, 0.7758], ["O", 0.1687, 0.8065, 0.9551], ["O", 0.0102, 0.8946, 0.8461], ["O", 0.6808, 0.1542, 0.728]]}, "structure_after_r2scan": {"lattice_angstrom": [[9.567, 5.524, 0.0], [-9.567, 5.524, 0.0], [0.0, 0.0, 43.894]], "sites_fractional": [["Ga", 0.9973, 0.4941, 0.6411], ["Ga", 0.1663, 0.8333, 0.6388], ["Ga", 0.9932, 0.0001, 0.6387], ["Ga", 0.1691, 0.3368, 0.6372], ["Ga", 0.3305, 0.6661, 0.6367], ["Ga", 0.3234, 0.1623, 0.6418], ["Ga", 0.5142, 0.5082, 0.6431], ["Ga", 0.6645, 0.8304, 0.6366], ["Ga", 0.4969, 0.9948, 0.6394], ["Ga", 0.6616, 0.3263, 0.6391], ["Ga", 0.8378, 0.6702, 0.6391], ["Ga", 0.8284, 0.1612, 0.639], ["N", 0.1577, 0.6622, 0.6243], ["N", 0.3332, 0.0015, 0.6253], ["N", 0.1633, 0.1657, 0.6246], ["N", 0.3422, 0.5025, 0.6255], ["N", 0.4984, 0.8329, 0.6233], ["N", 0.495, 0.331, 0.6279], ["N", 0.6716, 0.6666, 0.6235], ["N", 0.8301, 0.9989, 0.6229], ["N", 0.6625, 0.1632, 0.6242], ["N", 0.83, 0.496, 0.6261], ["N", 0.0017, 0.8377, 0.6244], ["N", 0.9967, 0.3299, 0.6247], ["Ga", 0.1644, 0.6658, 0.5801], ["Ga", 0.3337, 0.0007, 0.5806], ["Ga", 0.1663, 0.166, 0.5802], ["Ga", 0.3359, 0.5007, 0.5806], ["Ga", 0.5002, 0.8341, 0.5795], ["Ga", 0.4987, 0.3333, 0.5815], ["Ga", 0.6672, 0.6661, 0.5798], ["Ga", 0.8333, 0.0002, 0.5794], ["Ga", 0.6661, 0.1659, 0.5801], ["Ga", 0.8333, 0.4996, 0.5809], ["Ga", 0.0, 0.8341, 0.5801], ["Ga", 0.999, 0.3329, 0.5803], ["N", 0.0, 0.5, 0.5655], ["N", 0.1667, 0.8333, 0.5655], ["N", 0.0, 0.0, 0.5655], ["N", 0.1667, 0.3333, 0.5655], ["N", 0.3333, 0.6667, 0.5655], ["N", 0.3333, 0.1667, 0.5655], ["N", 0.5, 0.5, 0.5655], ["N", 0.6667, 0.8333, 0.5655], ["N", 0.5, 0.0, 0.5655], ["N", 0.6667, 0.3333, 0.5655], ["N", 0.8333, 0.6667, 0.5655], ["N", 0.8333, 0.1667, 0.5655], ["Ga", 0.0, 0.5, 0.5209], ["Ga", 0.1667, 0.8333, 0.5209], ["Ga", 0.0, 0.0, 0.5209], ["Ga", 0.1667, 0.3333, 0.5209], ["Ga", 0.3333, 0.6667, 0.5209], ["Ga", 0.3333, 0.1667, 0.5209], ["Ga", 0.5, 0.5, 0.5209], ["Ga", 0.6667, 0.8333, 0.5209], ["Ga", 0.5, 0.0, 0.5209], ["Ga", 0.6667, 0.3333, 0.5209], ["Ga", 0.8333, 0.6667, 0.5209], ["Ga", 0.8333, 0.1667, 0.5209], ["N", 0.1667, 0.6667, 0.5063], ["N", 0.3333, 1.0, 0.5063], ["N", 0.1667, 0.1667, 0.5063], ["N", 0.3333, 0.5, 0.5063], ["N", 0.5, 0.8333, 0.5063], ["N", 0.5, 0.3333, 0.5063], ["N", 0.6667, 0.6667, 0.5063], ["N", 0.8333, 1.0, 0.5063], ["N", 0.6667, 0.1667, 0.5063], ["N", 0.8333, 0.5, 0.5063], ["N", 0.0, 0.8333, 0.5063], ["N", 1.0, 0.3333, 0.5063], ["Ga", 0.1667, 0.6667, 0.4617], ["Ga", 0.3333, 1.0, 0.4617], ["Ga", 0.1667, 0.1667, 0.4617], ["Ga", 0.3333, 0.5, 0.4617], ["Ga", 0.5, 0.8333, 0.4617], ["Ga", 0.5, 0.3333, 0.4617], ["Ga", 0.6667, 0.6667, 0.4617], ["Ga", 0.8333, 1.0, 0.4617], ["Ga", 0.6667, 0.1667, 0.4617], ["Ga", 0.8333, 0.5, 0.4617], ["Ga", 0.0, 0.8333, 0.4617], ["Ga", 1.0, 0.3333, 0.4617], ["N", 0.0, 0.5, 0.4471], ["N", 0.1667, 0.8333, 0.4471], ["N", 0.0, 0.0, 0.4471], ["N", 0.1667, 0.3333, 0.4471], ["N", 0.3333, 0.6667, 0.4471], ["N", 0.3333, 0.1667, 0.4471], ["N", 0.5, 0.5, 0.4471], ["N", 0.6667, 0.8333, 0.4471], ["N", 0.5, 0.0, 0.4471], ["N", 0.6667, 0.3333, 0.4471], ["N", 0.8333, 0.6667, 0.4471], ["N", 0.8333, 0.1667, 0.4471], ["Ga", 0.0, 0.5, 0.4025], ["Ga", 0.1667, 0.8333, 0.4025], ["Ga", 0.0, 0.0, 0.4025], ["Ga", 0.1667, 0.3333, 0.4025], ["Ga", 0.3333, 0.6667, 0.4025], ["Ga", 0.3333, 0.1667, 0.4025], ["Ga", 0.5, 0.5, 0.4025], ["Ga", 0.6667, 0.8333, 0.4025], ["Ga", 0.5, 0.0, 0.4025], ["Ga", 0.6667, 0.3333, 0.4025], ["Ga", 0.8333, 0.6667, 0.4025], ["Ga", 0.8333, 0.1667, 0.4025], ["N", 0.1667, 0.6667, 0.388], ["N", 0.3333, 1.0, 0.388], ["N", 0.1667, 0.1667, 0.388], ["N", 0.3333, 0.5, 0.388], ["N", 0.5, 0.8333, 0.388], ["N", 0.5, 0.3333, 0.388], ["N", 0.6667, 0.6667, 0.388], ["N", 0.8333, 1.0, 0.388], ["N", 0.6667, 0.1667, 0.388], ["N", 0.8333, 0.5, 0.388], ["N", 0.0, 0.8333, 0.388], ["N", 1.0, 0.3333, 0.388], ["H", 0.3333, 1.0, 0.3647], ["H", 0.1667, 0.1667, 0.3647], ["H", 0.3333, 0.5, 0.3647], ["H", 0.5, 0.8333, 0.3647], ["H", 0.6667, 0.6667, 0.3647], ["H", 0.6667, 0.1667, 0.3647], ["H", 0.8333, 0.5, 0.3647], ["H", 0.0, 0.8333, 0.3647], ["H", 1.0, 0.3333, 0.3647], ["Ga", 0.0096, 0.5047, 0.9973], ["Ga", 0.1686, 0.8322, 0.9973], ["Ga", 0.9979, 0.9997, 0.0015], ["Ga", 0.1704, 0.3322, 0.9992], ["Ga", 0.3349, 0.6629, 0.9989], ["Ga", 0.3361, 0.1667, 0.0022], ["Ga", 0.4992, 0.5039, 0.0047], ["Ga", 0.6737, 0.8385, 0.0004], ["Ga", 0.5025, 0.9977, 0.0013], ["Ga", 0.6651, 0.3402, 0.9993], ["Ga", 0.8287, 0.6644, 0.999], ["Ga", 0.8371, 0.1705, 0.9999], ["N", 0.1706, 0.6698, 0.014], ["N", 0.334, 0.997, 0.0143], ["N", 0.1675, 0.1643, 0.0149], ["N", 0.3295, 0.4986, 0.0161], ["N", 0.5018, 0.8307, 0.0143], ["N", 0.4993, 0.3343, 0.0162], ["N", 0.6711, 0.6723, 0.016], ["N", 0.8367, 0.005, 0.0162], ["N", 0.6684, 0.1719, 0.0134], ["N", 0.8383, 0.501, 0.0127], ["N", 0.0005, 0.8314, 0.0127], ["N", 0.0053, 0.3374, 0.0134], ["Ga", 0.1672, 0.6671, 0.0583], ["Ga", 0.3327, 0.9985, 0.059], ["Ga", 0.1666, 0.1669, 0.0593], ["Ga", 0.3317, 0.4999, 0.0597], ["Ga", 0.4999, 0.832, 0.0589], ["Ga", 0.5001, 0.3331, 0.0601], ["Ga", 0.6684, 0.6686, 0.0598], ["Ga", 0.8336, 0.0007, 0.0597], ["Ga", 0.6674, 0.1679, 0.0586], ["Ga", 0.8347, 0.5001, 0.0581], ["Ga", 0.0003, 0.8326, 0.0583], ["Ga", 0.0012, 0.3346, 0.0583], ["N", 0.0, 0.5, 0.0738], ["N", 0.1667, 0.8333, 0.0738], ["N", 0.0, 0.0, 0.0738], ["N", 0.1667, 0.3333, 0.0738], ["N", 0.3333, 0.6667, 0.0738], ["N", 0.3333, 0.1667, 0.0738], ["N", 0.5, 0.5, 0.0738], ["N", 0.6667, 0.8333, 0.0738], ["N", 0.5, 0.0, 0.0738], ["N", 0.6667, 0.3333, 0.0738], ["N", 0.8333, 0.6667, 0.0738], ["N", 0.8333, 0.1667, 0.0738], ["Ga", 0.0, 0.5, 0.1183], ["Ga", 0.1667, 0.8333, 0.1183], ["Ga", 0.0, 0.0, 0.1183], ["Ga", 0.1667, 0.3333, 0.1183], ["Ga", 0.3333, 0.6667, 0.1183], ["Ga", 0.3333, 0.1667, 0.1183], ["Ga", 0.5, 0.5, 0.1183], ["Ga", 0.6667, 0.8333, 0.1183], ["Ga", 0.5, 0.0, 0.1183], ["Ga", 0.6667, 0.3333, 0.1183], ["Ga", 0.8333, 0.6667, 0.1183], ["Ga", 0.8333, 0.1667, 0.1183], ["N", 0.1667, 0.6667, 0.1329], ["N", 0.3333, 1.0, 0.1329], ["N", 0.1667, 0.1667, 0.1329], ["N", 0.3333, 0.5, 0.1329], ["N", 0.5, 0.8333, 0.1329], ["N", 0.5, 0.3333, 0.1329], ["N", 0.6667, 0.6667, 0.1329], ["N", 0.8333, 1.0, 0.1329], ["N", 0.6667, 0.1667, 0.1329], ["N", 0.8333, 0.5, 0.1329], ["N", 0.0, 0.8333, 0.1329], ["N", 1.0, 0.3333, 0.1329], ["Ga", 0.1667, 0.6667, 0.1775], ["Ga", 0.3333, 1.0, 0.1775], ["Ga", 0.1667, 0.1667, 0.1775], ["Ga", 0.3333, 0.5, 0.1775], ["Ga", 0.5, 0.8333, 0.1775], ["Ga", 0.5, 0.3333, 0.1775], ["Ga", 0.6667, 0.6667, 0.1775], ["Ga", 0.8333, 1.0, 0.1775], ["Ga", 0.6667, 0.1667, 0.1775], ["Ga", 0.8333, 0.5, 0.1775], ["Ga", 0.0, 0.8333, 0.1775], ["Ga", 1.0, 0.3333, 0.1775], ["N", 0.0, 0.5, 0.1921], ["N", 0.1667, 0.8333, 0.1921], ["N", 0.0, 0.0, 0.1921], ["N", 0.1667, 0.3333, 0.1921], ["N", 0.3333, 0.6667, 0.1921], ["N", 0.3333, 0.1667, 0.1921], ["N", 0.5, 0.5, 0.1921], ["N", 0.6667, 0.8333, 0.1921], ["N", 0.5, 0.0, 0.1921], ["N", 0.6667, 0.3333, 0.1921], ["N", 0.8333, 0.6667, 0.1921], ["N", 0.8333, 0.1667, 0.1921], ["Ga", 0.0, 0.5, 0.2367], ["Ga", 0.1667, 0.8333, 0.2367], ["Ga", 0.0, 0.0, 0.2367], ["Ga", 0.1667, 0.3333, 0.2367], ["Ga", 0.3333, 0.6667, 0.2367], ["Ga", 0.3333, 0.1667, 0.2367], ["Ga", 0.5, 0.5, 0.2367], ["Ga", 0.6667, 0.8333, 0.2367], ["Ga", 0.5, 0.0, 0.2367], ["Ga", 0.6667, 0.3333, 0.2367], ["Ga", 0.8333, 0.6667, 0.2367], ["Ga", 0.8333, 0.1667, 0.2367], ["N", 0.1667, 0.6667, 0.2513], ["N", 0.3333, 1.0, 0.2513], ["N", 0.1667, 0.1667, 0.2513], ["N", 0.3333, 0.5, 0.2513], ["N", 0.5, 0.8333, 0.2513], ["N", 0.5, 0.3333, 0.2513], ["N", 0.6667, 0.6667, 0.2513], ["N", 0.8333, 1.0, 0.2513], ["N", 0.6667, 0.1667, 0.2513], ["N", 0.8333, 0.5, 0.2513], ["N", 0.0, 0.8333, 0.2513], ["N", 1.0, 0.3333, 0.2513], ["H", 0.3333, 1.0, 0.2745], ["H", 0.1667, 0.1667, 0.2745], ["H", 0.3333, 0.5, 0.2745], ["H", 0.5, 0.8333, 0.2745], ["H", 0.6667, 0.6667, 0.2745], ["H", 0.6667, 0.1667, 0.2745], ["H", 0.8333, 0.5, 0.2745], ["H", 0.0, 0.8333, 0.2745], ["H", 1.0, 0.3333, 0.2745], ["O", 0.8636, 0.0611, 0.909], ["Be", 0.8283, 0.5081, 0.7524], ["Hf", 0.5255, 0.5559, 0.8235], ["Hf", 0.6477, 0.8287, 0.756], ["O", 0.4917, 0.3335, 0.8081], ["O", 0.1677, 0.3434, 0.6787], ["Be", 0.7478, 0.6873, 0.7856], ["Be", 0.1559, 0.8377, 0.7456], ["O", 0.3698, 0.8375, 0.812], ["O", 0.535, 0.8237, 0.9154], ["O", 0.732, 0.6127, 0.8158], ["O", 0.0096, 0.7128, 0.8819], ["O", 0.879, 0.6846, 0.6805], ["O", 0.5897, 0.5544, 0.683], ["O", 0.8467, 0.3042, 0.8476], ["Hf", 0.9383, 0.7313, 0.9242], ["Be", 0.3577, 0.539, 0.7274], ["O", 0.2722, 0.1368, 0.684], ["O", 0.5139, 0.9948, 0.9587], ["Be", 0.2461, 0.8935, 0.9201], ["O", 0.4854, 0.1126, 0.8438], ["Be", 0.3425, 0.7221, 0.839], ["Hf", 0.3674, 0.2973, 0.7653], ["O", 0.38, 0.0933, 0.7887], ["Be", 0.3907, 0.7465, 0.8963], ["O", 0.9717, 0.45, 0.6834], ["O", 0.7126, 0.0309, 0.8625], ["O", 0.2305, 0.1648, 0.8471], ["O", 0.2058, 0.3161, 0.9583], ["O", 0.7908, 0.6422, 0.9573], ["O", 0.7337, 0.7193, 0.7257], ["O", 0.5436, 0.4911, 0.9138], ["O", 0.8606, 0.6485, 0.7671], ["O", 0.5806, 0.6498, 0.7816], ["O", 0.8688, 0.5117, 0.9165], ["Be", 0.8827, 0.7873, 0.7459], ["O", 0.2002, 0.4968, 0.7243], ["Be", 0.7917, 0.9695, 0.691], ["Hf", 0.2169, 0.9538, 0.8153], ["Hf", 0.5655, 0.9838, 0.8309], ["O", 0.494, 0.9981, 0.6826], ["Be", 0.8205, 0.1414, 0.7212], ["Hf", 0.1737, 0.1271, 0.9359], ["Be", 0.8287, 0.4195, 0.6947], ["O", 0.9362, 0.0797, 0.8354], ["Hf", 0.9389, 0.2031, 0.8689], ["O", 0.4838, 0.7004, 0.7213], ["O", 0.2824, 0.6141, 0.7766], ["Hf", 0.6868, 0.8633, 0.8861], ["Be", 0.9822, 0.685, 0.7911], ["O", 0.9411, 0.3336, 0.9067], ["Hf", 0.5146, 0.0918, 0.7555], ["O", 0.9613, 0.0158, 0.6806], ["O", 0.7003, 0.8944, 0.9599], ["O", 0.9374, 0.1518, 0.7814], ["Be", 0.6468, 0.1286, 0.6918], ["O", 0.3761, 0.0308, 0.9067], ["Hf", 0.8839, 0.2938, 0.7966], ["Be", 0.5704, 0.8956, 0.9462], ["Be", 0.6216, 0.5061, 0.9461], ["Be", 0.3489, 0.2961, 0.828], ["O", 0.1906, 0.7189, 0.7352], ["O", 0.4769, 0.882, 0.7563], ["O", 0.8617, 0.1658, 0.959], ["Be", 0.4399, 0.1201, 0.877], ["O", 0.398, 0.4327, 0.7362], ["Hf", 0.3622, 0.4797, 0.9303], ["Be", 0.0765, 0.3988, 0.7019], ["Be", 0.5467, 0.4193, 0.8832], ["O", 0.9874, 0.0073, 0.9585], ["Be", 0.0184, 0.7938, 0.6961], ["Be", 0.2429, 0.5144, 0.8642], ["Be", 0.6205, 0.3398, 0.7142], ["O", 0.169, 0.172, 0.7481], ["O", 0.5149, 0.2661, 0.7396], ["O", 0.8749, 0.413, 0.7663], ["Be", 0.2591, 0.2925, 0.8704], ["O", 0.7105, 0.4935, 0.8686], ["Be", 0.9648, 0.4575, 0.928], ["O", 0.0546, 0.5307, 0.9554], ["Be", 0.203, 0.6759, 0.9439], ["Be", 0.0691, 0.0615, 0.8332], ["Be", 0.8351, 0.1909, 0.9256], ["Be", 0.2471, 0.4965, 0.8029], ["Be", 0.6072, 0.6968, 0.6996], ["O", 0.0284, 0.8449, 0.729], ["O", 0.3227, 0.9784, 0.7292], ["O", 0.638, 0.1686, 0.7966], ["O", 0.6221, 0.3524, 0.9582], ["Hf", 0.1105, 0.1771, 0.7047], ["O", 0.1268, 0.814, 0.7825], ["Hf", 0.7636, 0.3577, 0.8855], ["O", 0.4606, 0.8206, 0.8627], ["O", 0.9804, 0.2464, 0.7184], ["O", 0.6719, 0.2962, 0.6824], ["O", 0.3143, 0.6913, 0.6762], ["Hf", 0.8425, 0.6918, 0.853], ["O", 0.3526, 0.586, 0.8318], ["O", 0.6541, 0.7218, 0.8538], ["Be", 0.0654, 0.5601, 0.8292], ["O", 0.0741, 0.4424, 0.81], ["O", 0.6804, 0.9445, 0.7993], ["Hf", 0.3703, 0.812, 0.7099], ["O", 0.7748, 0.9828, 0.7269], ["O", 0.6947, 0.186, 0.9158], ["O", 0.1131, 0.0544, 0.7991], ["O", 0.1786, 0.6223, 0.8548], ["O", 0.247, 0.7532, 0.9086], ["O", 0.1682, 0.8601, 0.6808], ["O", 0.1167, 0.9389, 0.9107], ["O", 0.3303, 0.5763, 0.8953], ["O", 0.6731, 0.8287, 0.6777], ["Be", 0.8524, 0.0212, 0.9478], ["O", 0.2666, 0.2774, 0.9062], ["Hf", 0.5227, 0.1636, 0.9357], ["Be", 0.8455, 0.0025, 0.8005], ["O", 0.2269, 0.8851, 0.8579], ["O", 0.7639, 0.4805, 0.7192], ["Be", 0.1673, 0.7337, 0.8753], ["O", 0.9714, 0.6243, 0.8231], ["O", 0.7735, 0.1091, 0.6793], ["O", 0.3052, 0.3814, 0.8008], ["O", 0.3247, 0.6467, 0.9569], ["O", 0.5068, 0.5273, 0.9643], ["O", 0.8226, 0.7806, 0.8987], ["Be", 0.7419, 0.611, 0.702], ["Be", 0.1, 0.8873, 0.8737], ["Be", 0.2671, 0.0044, 0.6982], ["O", 0.5438, 0.2699, 0.8923], ["O", 0.3315, 0.1389, 0.9595], ["O", 0.8359, 0.858, 0.7767], ["Be", 0.1905, 0.5888, 0.7482], ["O", 0.145, 0.3441, 0.8646], ["O", 0.4251, 0.4022, 0.8581], ["Be", 0.5152, 0.202, 0.8123], ["Be", 0.3628, 0.7724, 0.7806], ["Be", 0.0654, 0.1246, 0.7757], ["O", 0.1609, 0.8066, 0.9543], ["O", 0.0147, 0.9002, 0.8458], ["O", 0.6827, 0.1565, 0.7279]]}, "definitions": "The barrier for holes is the channel's valence edge less the insulator's, and that for electrons is the insulator's conduction edge less the channel's. By our own rule, the glass's valence edge passes over one filled level for every 20 anions, which in oxides usually puts it 0.2 to 0.7 eV under the highest, and with nitrogen can put it further. Its conduction edge passes over up to as many empty levels that are spread over fewer than ten atoms.", "run_times": ["r²SCAN and HSE06 on the channel's crystal (4 atoms): 11 s on 16 vCPUs (Intel Xeon).", "melt, quench and vibrations of the glass with PET-MAD, 6 runs (124 atoms): 1,548 to 3,564 s each on 4 vCPUs (AMD EPYC, Intel Xeon).", "r²SCAN relaxation of the glass in the DFT code, 6 runs (124 atoms): 141 to 421 s each on 16 vCPUs (AMD EPYC, Intel Xeon).", "levels of the glass in the DFT code, once with HSE06 and twice with dielectric-dependent PBE0, 6 runs (124 atoms): 295 to 444 s each on 16 vCPUs (AMD EPYC).", "melt and quench of the insulator on the channel with PET-MAD, 10 runs (308 atoms): 1,004 to 3,912 s each on 16 vCPUs (AMD EPYC, Intel Xeon).", "r²SCAN relaxation of the stack in the DFT code, 10 runs (398 atoms): 371 to 1,036 s each on 16 vCPUs (AMD EPYC, Intel Xeon)."]}